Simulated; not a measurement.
{"series": "Atoms on a site of Se, beside a vacancy on a site of Se in the same plane of atoms, in monolayer MoSe₂", "what_changes": "what is put in", "about": "These values are gathered from the members' own records, and the series may have further members that aren't given here. A pair of members is compared in the methods that have both. The methods disagree on it if two put it in opposite orders, each by more than any stated margin, and it's otherwise too close to tell if one is within that margin. Signs are counted likewise. A percentage is null where the mean size is within the margin. Agreement between methods doesn't show that they're right.", "quantities": [{"quantity": "the neutral defect's formation energy, with every element from its own phase, in eV", "methods_and_checks": ["Plane-wave DFT, of single defects or pairs in free-standing monolayers, in cells of 72 to 252 sites at Γ, with no spin–orbit coupling. Each charge's lowest shape and spin was searched for, and charged cells are corrected to a lone defect. HSE06, r²SCAN+rVV10 and rev-vdW-DF2 are relaxed on their own lattices. The screened hybrid, whose exact exchange follows the sheet's screening, is a single point on HSE06's structure. X_Y is X on a site of Y, v a vacancy, ad an adatom and i an interstitial. The levels missed their lab check, by about 15% of the gap against 12 that were measured on substrates, and ordered those no better than chance. HSE06's type of doping was right in 24 of 26 cases. No formation energy was checked against a measurement."], "members": [{"member": "v_Se–v_Se", "HSE06": 5.65, "r²SCAN+rVV10": 5.63, "rev-vdW-DF2": 5.24}, {"member": "H_Se–v_Se", "HSE06": 5.17, "r²SCAN+rVV10": 5.15, "rev-vdW-DF2": 4.87}, {"member": "C_Se–v_Se", "HSE06": 6.35, "r²SCAN+rVV10": 6.19, "rev-vdW-DF2": 5.78}, {"member": "N_Se–v_Se", "HSE06": 4.65, "r²SCAN+rVV10": 4.23, "rev-vdW-DF2": 3.91}, {"member": "O_Se–v_Se", "HSE06": 1.69, "r²SCAN+rVV10": 1.28, "rev-vdW-DF2": 0.98}, {"member": "F_Se–v_Se", "HSE06": 2.03, "r²SCAN+rVV10": 1.69, "rev-vdW-DF2": 1.72}, {"member": "Si_Se–v_Se", "HSE06": 5.74, "r²SCAN+rVV10": 5.78, "rev-vdW-DF2": 5.34}, {"member": "P_Se–v_Se", "HSE06": 4.33, "r²SCAN+rVV10": 4.29, "rev-vdW-DF2": 3.99}, {"member": "S_Se–v_Se", "HSE06": 2.57, "r²SCAN+rVV10": 2.51, "rev-vdW-DF2": 2.25}, {"member": "Cl_Se–v_Se", "HSE06": 3.29, "r²SCAN+rVV10": 3.0, "rev-vdW-DF2": 2.92}, {"member": "As_Se–v_Se", "HSE06": 4.54, "r²SCAN+rVV10": 4.51, "rev-vdW-DF2": 4.23}, {"member": "Br_Se–v_Se", "HSE06": 3.72, "r²SCAN+rVV10": 3.71, "rev-vdW-DF2": 3.61}, {"member": "Mo_Se–v_Se", "HSE06": 7.27, "r²SCAN+rVV10": 7.36, "rev-vdW-DF2": 6.95}, {"member": "Te_Se–v_Se", "HSE06": 3.54, "r²SCAN+rVV10": 3.58, "rev-vdW-DF2": 3.34}], "agreement": {"margin": 0.1, "all methods": {"on_each_member's_sign": {"agree": 14, "disagree": 0}, "on_each_pair's_order": {"agree": 88, "disagree": 1, "too_close_to_tell": 2}}, "r²SCAN+rVV10 against HSE06": {"on_each_member's_sign": {"agree": 14, "disagree": 0}, "on_each_pair's_order": {"agree": 88, "disagree": 1, "too_close_to_tell": 2}, "mean_difference": -0.116, "mean_absolute_difference_as_percent_of_the_mean_size": 3.3, "mean_absolute_difference_in_changes_between_members_as_percent_of_their_mean_size": 10.1}, "rev-vdW-DF2 against HSE06": {"on_each_member's_sign": {"agree": 14, "disagree": 0}, "on_each_pair's_order": {"agree": 88, "disagree": 1, "too_close_to_tell": 2}, "mean_difference": -0.386, "mean_absolute_difference_as_percent_of_the_mean_size": 8.9, "mean_absolute_difference_in_changes_between_members_as_percent_of_their_mean_size": 10.0}}}, {"quantity": "the (+1/0) level, in eV above the middle of each method's own gap", "methods_and_checks": ["Plane-wave DFT, of single defects or pairs in free-standing monolayers, in cells of 72 to 252 sites at Γ, with no spin–orbit coupling. Each charge's lowest shape and spin was searched for, and charged cells are corrected to a lone defect. HSE06, r²SCAN+rVV10 and rev-vdW-DF2 are relaxed on their own lattices. The screened hybrid, whose exact exchange follows the sheet's screening, is a single point on HSE06's structure. X_Y is X on a site of Y, v a vacancy, ad an adatom and i an interstitial. The levels missed their lab check, by about 15% of the gap against 12 that were measured on substrates, and ordered those no better than chance. HSE06's type of doping was right in 24 of 26 cases. No formation energy was checked against a measurement."], "members": [{"member": "v_Se–v_Se", "note": "HSE06's gap is 1.98 eV.", "HSE06": -1.22, "screened hybrid": -1.19}, {"member": "H_Se–v_Se", "note": "HSE06's gap is 1.98 eV.", "HSE06": -0.51, "screened hybrid": -0.49, "r²SCAN+rVV10": -0.48, "rev-vdW-DF2": -0.47}, {"member": "C_Se–v_Se", "note": "HSE06's gap is 1.98 eV.", "HSE06": -1.09, "screened hybrid": -1.05, "r²SCAN+rVV10": -1.0, "rev-vdW-DF2": -1.02}, {"member": "N_Se–v_Se", "note": "HSE06's gap is 1.98 eV.", "HSE06": -1.09, "screened hybrid": -1.05, "r²SCAN+rVV10": -0.96, "rev-vdW-DF2": -0.94}, {"member": "O_Se–v_Se", "note": "HSE06's gap is 1.98 eV.", "HSE06": -1.14, "screened hybrid": -1.13, "r²SCAN+rVV10": -1.07}, {"member": "F_Se–v_Se", "note": "HSE06's gap is 1.98 eV.", "HSE06": -0.42, "screened hybrid": -0.34, "r²SCAN+rVV10": -0.31, "rev-vdW-DF2": -0.23}, {"member": "Si_Se–v_Se", "note": "HSE06's gap is 1.98 eV.", "HSE06": -1.16, "screened hybrid": -1.1, "r²SCAN+rVV10": -1.03}, {"member": "P_Se–v_Se", "note": "HSE06's gap is 1.98 eV.", "HSE06": -1.2, "screened hybrid": -1.16, "r²SCAN+rVV10": -1.07, "rev-vdW-DF2": -1.02}, {"member": "S_Se–v_Se", "note": "HSE06's gap is 1.98 eV.", "HSE06": -1.21, "screened hybrid": -1.2, "r²SCAN+rVV10": -1.14}, {"member": "Cl_Se–v_Se", "note": "HSE06's gap is 1.98 eV.", "HSE06": -0.4, "screened hybrid": -0.32, "r²SCAN+rVV10": -0.3, "rev-vdW-DF2": -0.22}, {"member": "As_Se–v_Se", "note": "HSE06's gap is 1.98 eV.", "HSE06": -1.23, "screened hybrid": -1.17, "r²SCAN+rVV10": -1.06, "rev-vdW-DF2": -1.01}, {"member": "Br_Se–v_Se", "note": "HSE06's gap is 1.98 eV.", "HSE06": -0.4, "screened hybrid": -0.33, "r²SCAN+rVV10": -0.3, "rev-vdW-DF2": -0.23}, {"member": "Mo_Se–v_Se", "note": "HSE06's gap is 1.98 eV.", "HSE06": -0.62, "screened hybrid": -0.55, "r²SCAN+rVV10": -0.54, "rev-vdW-DF2": -0.6}, {"member": "Te_Se–v_Se", "note": "No such level was found in or near the gap."}], "agreement": {"margin": 0.1, "all methods": {"on_each_member's_sign": {"agree": 13, "disagree": 0}, "on_each_pair's_order": {"agree": 49, "disagree": 0, "too_close_to_tell": 29}}, "screened hybrid against HSE06": {"on_each_member's_sign": {"agree": 13, "disagree": 0}, "on_each_pair's_order": {"agree": 53, "disagree": 0, "too_close_to_tell": 25}, "mean_difference": 0.0469, "mean_absolute_difference_as_percent_of_the_mean_size": 5.2, "mean_absolute_difference_in_changes_between_members_as_percent_of_their_mean_size": 7.4}, "r²SCAN+rVV10 against HSE06": {"on_each_member's_sign": {"agree": 12, "disagree": 0}, "on_each_pair's_order": {"agree": 43, "disagree": 0, "too_close_to_tell": 23}, "mean_difference": 0.101, "mean_absolute_difference_as_percent_of_the_mean_size": 11.6, "mean_absolute_difference_in_changes_between_members_as_percent_of_their_mean_size": 10.5}, "rev-vdW-DF2 against HSE06": {"on_each_member's_sign": {"agree": 9, "disagree": 0}, "on_each_pair's_order": {"agree": 26, "disagree": 0, "too_close_to_tell": 10}, "mean_difference": 0.136, "mean_absolute_difference_as_percent_of_the_mean_size": 17.5, "mean_absolute_difference_in_changes_between_members_as_percent_of_their_mean_size": 19.6}}}, {"quantity": "the (0/-1) level, in eV above the middle of each method's own gap", "methods_and_checks": ["Plane-wave DFT, of single defects or pairs in free-standing monolayers, in cells of 72 to 252 sites at Γ, with no spin–orbit coupling. Each charge's lowest shape and spin was searched for, and charged cells are corrected to a lone defect. HSE06, r²SCAN+rVV10 and rev-vdW-DF2 are relaxed on their own lattices. The screened hybrid, whose exact exchange follows the sheet's screening, is a single point on HSE06's structure. X_Y is X on a site of Y, v a vacancy, ad an adatom and i an interstitial. The levels missed their lab check, by about 15% of the gap against 12 that were measured on substrates, and ordered those no better than chance. HSE06's type of doping was right in 24 of 26 cases. No formation energy was checked against a measurement."], "members": [{"member": "v_Se–v_Se", "note": "HSE06's gap is 1.98 eV.", "HSE06": 0.34, "screened hybrid": 0.39, "r²SCAN+rVV10": 0.4, "rev-vdW-DF2": 0.47}, {"member": "H_Se–v_Se", "note": "HSE06's gap is 1.98 eV.", "HSE06": 0.28, "screened hybrid": 0.34, "r²SCAN+rVV10": 0.36, "rev-vdW-DF2": 0.43}, {"member": "C_Se–v_Se", "note": "HSE06's gap is 1.98 eV.", "HSE06": 0.18, "screened hybrid": 0.18, "r²SCAN+rVV10": 0.21, "rev-vdW-DF2": 0.23}, {"member": "N_Se–v_Se", "note": "HSE06's gap is 1.98 eV.", "HSE06": -0.15, "screened hybrid": -0.14, "r²SCAN+rVV10": -0.1, "rev-vdW-DF2": -0.13}, {"member": "O_Se–v_Se", "note": "HSE06's gap is 1.98 eV.", "HSE06": 0.41, "screened hybrid": 0.49, "r²SCAN+rVV10": 0.51, "rev-vdW-DF2": 0.58}, {"member": "F_Se–v_Se", "note": "HSE06's gap is 1.98 eV.", "HSE06": 0.64, "screened hybrid": 0.68, "r²SCAN+rVV10": 0.68, "rev-vdW-DF2": 0.69}, {"member": "Si_Se–v_Se", "note": "HSE06's gap is 1.98 eV.", "HSE06": 0.11, "screened hybrid": 0.06, "r²SCAN+rVV10": 0.12, "rev-vdW-DF2": 0.15}, {"member": "P_Se–v_Se", "note": "HSE06's gap is 1.98 eV.", "HSE06": -0.26, "screened hybrid": -0.23, "r²SCAN+rVV10": -0.19, "rev-vdW-DF2": -0.23}, {"member": "S_Se–v_Se", "note": "HSE06's gap is 1.98 eV.", "HSE06": 0.44, "screened hybrid": 0.51, "r²SCAN+rVV10": 0.53, "rev-vdW-DF2": 0.6}, {"member": "Cl_Se–v_Se", "note": "HSE06's gap is 1.98 eV.", "HSE06": 0.63, "screened hybrid": 0.69, "r²SCAN+rVV10": 0.69, "rev-vdW-DF2": 0.73}, {"member": "As_Se–v_Se", "note": "HSE06's gap is 1.98 eV.", "HSE06": -0.36, "screened hybrid": -0.31, "r²SCAN+rVV10": -0.27, "rev-vdW-DF2": -0.29}, {"member": "Br_Se–v_Se", "note": "HSE06's gap is 1.98 eV.", "HSE06": 0.63, "screened hybrid": 0.69, "r²SCAN+rVV10": 0.69, "rev-vdW-DF2": 0.73}, {"member": "Mo_Se–v_Se", "note": "HSE06's gap is 1.98 eV.", "HSE06": 0.41, "screened hybrid": 0.45, "r²SCAN+rVV10": 0.45, "rev-vdW-DF2": 0.5}, {"member": "Te_Se–v_Se", "note": "HSE06's gap is 1.98 eV.", "HSE06": 0.44, "screened hybrid": 0.5, "r²SCAN+rVV10": 0.52, "rev-vdW-DF2": 0.59}], "agreement": {"margin": 0.1, "all methods": {"on_each_member's_sign": {"agree": 12, "disagree": 0, "too_close_to_tell": 2}, "on_each_pair's_order": {"agree": 70, "disagree": 0, "too_close_to_tell": 21}}, "screened hybrid against HSE06": {"on_each_member's_sign": {"agree": 13, "disagree": 0, "too_close_to_tell": 1}, "on_each_pair's_order": {"agree": 73, "disagree": 0, "too_close_to_tell": 18}, "mean_difference": 0.04, "mean_absolute_difference_as_percent_of_the_mean_size": 12.5, "mean_absolute_difference_in_changes_between_members_as_percent_of_their_mean_size": 9.7}, "r²SCAN+rVV10 against HSE06": {"on_each_member's_sign": {"agree": 13, "disagree": 0, "too_close_to_tell": 1}, "on_each_pair's_order": {"agree": 72, "disagree": 0, "too_close_to_tell": 19}, "mean_difference": 0.0614, "mean_absolute_difference_as_percent_of_the_mean_size": 16.3, "mean_absolute_difference_in_changes_between_members_as_percent_of_their_mean_size": 8.1}, "rev-vdW-DF2 against HSE06": {"on_each_member's_sign": {"agree": 14, "disagree": 0}, "on_each_pair's_order": {"agree": 70, "disagree": 0, "too_close_to_tell": 21}, "mean_difference": 0.0936, "mean_absolute_difference_as_percent_of_the_mean_size": 24.8, "mean_absolute_difference_in_changes_between_members_as_percent_of_their_mean_size": 16.4}}}]}